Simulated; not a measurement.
{"formula": "La5Zn2Sb", "space_group": "I4/mcm", "property": "a calculation that gave no result", "of": {"calculation": "the spins' linear response", "settings": {"transition": "Curie", "functional": "r2SCAN"}}, "method": {"name": "the spins' linear response, for the crystal as relaxed in r²SCAN", "program": "dft"}, "caution": "The crystal's structure or ground state is in some doubt; see the notes after the results.", "structure": {"cell": {"a": 8.67, "c": 13.109}, "sites": [["La", "4c", 0, 0, 0], ["La", "16l", 0.1562, 0.6562, 0.1445], ["Zn", "8h", 0.3607, 0.8607, 0], ["Sb", "4a", 0, 0, 0.25]], "relaxed_in": "r²SCAN", "starting_structure": "a calculated one from the Alexandria database"}, "ground_state": {"method": "r²SCAN", "program": "dft", "energy_above_hull_meV_per_atom": 26, "magnetic_order": "ferromagnetic"}, "notes_on_the_results": {"notes": ["The calculation in r²SCAN gave no ordering temperature. The response couldn't be completed, as happens where a moment dies on the finer mesh or the state is unstable, so there are no values.", "The remaining notes are on the crystal's structure and ground state.", "DFT often gives a metal weak moments that the real one lacks, so this one's may not be real."]}, "run_times": {"this_calculation": ["r²SCAN single point (16 atoms, 3×3×3 k-mesh, spin-polarised, light settings): 21 s on 4 vCPUs (Intel Xeon).", "r²SCAN single point with exchange couplings, stopped by an error (16 atoms, 6×6×6 k-mesh, spin-polarised): 2.6 min on 16 vCPUs (Intel Xeon).", "Together these used 43 vCPU-minutes."]}}